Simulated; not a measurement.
{"step": "SiH2F* → SiH2* + F*", "face": "Mo(110)", "about": "Part of a network of reactions for the thermal atomic layer deposition of Mo on itself. The slab was cut from the crystal at rev-vdW-DF2's lattice (a = 3.149 Å), and is 6.7 Å thick, with its lowest 50% of atoms held. In rev-vdW-DF2's tests of this slab with Cl, CO and an adatom, a finer k-mesh than the energies' moved an energy of adsorption by up to 0.03 eV (1.5%), a wider cell (where the site was the same) by 0.02 eV (0.8%), and more held layers by 0.02 eV (0.9%), where the percentages are of those energies' mean size. ", "method": "Plane-wave PAW DFT in our DFT code. rev-vdW-DF2 made the structures and vibrations, from starts that learned potentials proposed, and r²SCAN+rVV10, optB88-vdW and RPBE are single points on those structures. optB88-vdW is close kin to rev-vdW-DF2, so their agreement shows little, and RPBE has no dispersion, so it binds large fragments too weakly. A star marks what is adsorbed. Each fragment is alone in its cell on a clean face, where a film that grows is crowded and rough. Energies are electronic, with no zero-point energy unless they say so. The slab is Mo64, with its lowest 32 atoms held, in a cell of 1.12 nm² by 22.5 Å, with a dipole correction. Its k-mesh is 2×2 shifted for structures and 3×3 for energies, which are extrapolated from a Gaussian smearing of 0.2 eV. Each energy had a search for lower electronic states. rev-vdW-DF2's also tested for a magnet, and the other methods have spin only where it found one. Wavenumbers are with the slab held still, so by the reduced mass the stretch of a bond to one of its atoms is too low, by up to about half where that atom is much the lighter. Reactants and products are each at their lowest found, and apart, from runs that aren't among those timed here. Atoms count as bonded within 1.22 times the sum of their covalent radii plus 0.1 Å, and hollows of different stacking aren't told apart.", "search": "The learned potential PET-MAD began 18 scans and 40 guesses with the bonds half made, and refined the lowest, which it also tried at 24 other places. DFT tried 2 of the lowest paths, and a lower one may exist. Moves between sites and conformers are taken to be faster than the step. One calculator jumped between all these structures, which is the likely cause of any warning on its trajectory's energy.", "known_errors": ["Against 15 barriers of small molecules on Ru, Rh, Ir and NiAl, derived from measurements (three are those of functionals that match molecular beams, one of them RPBE), the mean absolute error was 0.41 eV (46% of the mean size) in rev-vdW-DF2, 0.50 (55%) in r²SCAN+rVV10, 0.35 (39%) in optB88-vdW and 0.16 (18%) in RPBE. On average rev-vdW-DF2 put the 7 from the gas 0.56 eV (77%) too low, the 5 splittings on the surface 0.29 eV (31%) too low and the 3 recombinations 0.28 eV (22%) too high. In rev-vdW-DF2, 29 differences between them of over 0.2 eV (0.87 on average) were 58% off, and 86% had the right sign. So rev-vdW-DF2 missed our pass mark (0.2 eV and 25%, with differences under 50% off and 85% right in sign). RPBE met it. Trends between faces are barely tested. No measured case had a halogen, a precursor or a large ligand, or was on Mo or a silicide.", "A random 162 steps were searched again on PET-MAD alone, about three times as hard and from another seed. In rev-vdW-DF2 its top was over 0.1 eV lower (about 14% of a typical barrier) in 24, and that much higher in 11. Only 10 of the lower ones were converged saddles that lead to the products, and those were at most 0.5 eV lower.", "As a test of the program alone, VASP made r²SCAN+rVV10 single points on the same structures for 1099 steps of smaller fragments without spin. Its barriers differed from our DFT code's by a mean 0.004 eV (0.6% of their mean size), and by at most 0.03."], "outcome": "The top is a saddle that was converged on DFT's forces, with a negative curvature along its mode. DFT relaxations from its two sides gave the structures before and after it. Those could stop at 0.05 eV/Å, so either may be a shelf and no true minimum.", "top_above_the_reactants_eV": {"rev-vdW-DF2": 0.77, "r²SCAN+rVV10": 0.86, "optB88-vdW": 0.71, "RPBE": 0.83, "range": "0.15 eV, 19% of their mean size (0.15 eV without RPBE)"}, "reaction_energy_eV": {"rev-vdW-DF2": 0.15, "r²SCAN+rVV10": 0.1, "optB88-vdW": 0.09, "RPBE": 0.28, "range": "0.19 eV, 123% of their mean size (0.06 eV without RPBE)", "signs": "agree"}, "rates": {"about": "By transition-state theory, at kT/h over the highest in free energy of the top and the two sides, with no tunnelling, diffusion or count of equivalent paths. Where two fragments meet, a constant is per site, and is to be multiplied by both coverages. The adsorbate's atoms vibrate harmonically on a rigid slab, with imaginary modes and those under 50 cm⁻¹ raised to that, which understates the entropy of what is loosely bound.", "°C": [200, 300, 400], "forward": {"rev-vdW-DF2_zero_point_change_to_the_top_eV": 0.03, "rev-vdW-DF2_prefactor_over_the_top_at_300_°C_per_s": "1.6e+12", "log10_rate_constant_per_s": {"rev-vdW-DF2": [3.6, 5.1, 6.2], "r²SCAN+rVV10": [2.7, 4.3, 5.5], "optB88-vdW": [4.2, 5.6, 6.6], "RPBE": [3.0, 4.6, 5.7], "range": [1.5, 1.3, 1.1], "range_without_RPBE": [1.5, 1.3, 1.1]}}, "backward": {"rev-vdW-DF2_zero_point_change_to_the_top_eV": 0.02, "rev-vdW-DF2_prefactor_over_the_top_at_300_°C_per_s": "1.7e+12", "log10_rate_constant_per_s": {"rev-vdW-DF2": [5.5, 6.6, 7.5], "r²SCAN+rVV10": [4.0, 5.4, 6.4], "optB88-vdW": [5.4, 6.6, 7.4], "RPBE": [6.2, 7.3, 8.0], "range": [2.2, 1.9, 1.6], "range_without_RPBE": [1.5, 1.2, 1.1]}}}, "in_rev-vdW-DF2": {"apart": {"SiH2F*": "Si to 3 Mo; H to 1 Mo (×2)", "F*": "F to 3 Mo", "SiH2*": "Si to 4 Mo; H to 1 Mo"}, "along_the_path": {"before": {"eV_against_the_top_on_the_structures_mesh": -0.27, "parting_F1–Si2_Å": 1.72, "bonded": "F to 1 Mo; Si to 3 Mo; H to 1 Mo"}, "top": {"eV_against_the_top_on_the_structures_mesh": 0.0, "parting_F1–Si2_Å": 2.25, "bonded": "F to 1 Mo; Si to 4 Mo; H to 1 Mo"}, "after": {"eV_against_the_top_on_the_structures_mesh": -0.71, "parting_F1–Si2_Å": 3.59, "bonded": "F to 3 Mo; Si to 4 Mo; H to 1 Mo"}}, "at_the_top": {"bonds_to_the_slab_Å": {"F1–Mo(s)": [2.04], "Si2–Mo(s)": [2.47, 2.51, 2.83, 2.94], "H3–Mo(s)": [1.84]}, "own_bonds_Å": {"F1–Si2": 2.25, "Si2–H3": 1.69, "Si2–H4": 1.49}, "bader_charge_e": -0.82, "bader_charges_e": {"F1": -0.72, "Si2": 1.04, "H3": -0.54, "H4": -0.6}, "work_function_eV": {"clean": 4.84, "with_it": 4.94}, "d_band_centre_of_the_bonded_atoms_when_clean_eV": -0.21, "largest_move_of_a_slab_atom_Å": 0.18, "wavenumbers_cm-1": "201i 108 138 210 327 405 425 557 605 1136 1507 2137", "structure_Å": "F1 0.00 0.00 2.20; Si2 1.91 -1.16 1.91; H3 0.76 -2.41 1.84; H4 2.04 -1.18 3.40; Mo(s) 0.07 0.11 0.17; Mo(s) 3.75 -2.50 0.05; Mo(s) 2.84 0.09 0.00; Mo(s) 1.01 -2.55 0.03"}}, "run_times": ["a search for a fragment's poses with the learned potential PET-MAD (68 atoms): 89 s on 16 vCPUs (AMD EPYC).", "a search for a step's saddles with the learned potential PET-MAD (68 atoms): 801 s on 16 vCPUs (AMD EPYC).", "rev-vdW-DF2 search for a saddle and its ends in our DFT code, with the learned potential PET-MAD choosing the steps (68 atoms): 407 s on 16 vCPUs (AMD EPYC).", "rev-vdW-DF2 relaxation of a slab in our DFT code (64 atoms): 29 s on 16 vCPUs (AMD EPYC).", "rev-vdW-DF2 single point on a slab in our DFT code, with a search for lower electronic states, 3 runs (64 to 68 atoms): 19 to 242 s each on 16 vCPUs (AMD EPYC).", "r²SCAN+rVV10 single point on a slab in our DFT code, with a search for lower electronic states, 2 runs (64 to 68 atoms): 123 to 144 s each on 16 vCPUs (AMD EPYC).", "optB88-vdW single point on a slab in our DFT code, with a search for lower electronic states, 2 runs (64 to 68 atoms): 37 to 40 s each on 16 vCPUs (AMD EPYC).", "RPBE single point on a slab in our DFT code, with a search for lower electronic states, 2 runs (64 to 68 atoms): 26 to 32 s each on 16 vCPUs (AMD EPYC).", "rev-vdW-DF2 force constants of an adsorbate by finite differences in our DFT code (68 atoms): 239 s on 16 vCPUs (AMD EPYC)."]}